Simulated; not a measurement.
{"formula": "BaGaF5", "space_group": "P2_12_12_1", "property": "point defect", "of": {"defect": "Y on Ba's site"}, "method": {"name": "r²SCAN supercell at one k-point, searched from several starting structures in PBEsol, corrected for its size, and set against HSE06's band edges", "program": "VASP 6.6.1, with our DFT code for the band edges and the permittivity, and pydefect 0.10.1 for the correction"}, "notes": ["Charges from +1 to −1 were calculated, in a supercell of 112 atoms whose images lie 11.4 Å apart. There, at one mean-value k-point, away from Γ, VASP relaxed twelve defect structures with PBEsol, and then, with r²SCAN, the best at each charge that the defect held. A relaxation stops, often at its first step in the second functional, once it is predicted to gain under 4 meV more in the first or 8 meV in the second, and that gain is counted. One that runs out of steps may have up to 50 meV left. The size correction (after Kumagai and Oba) uses a static permittivity of 8.8 to 9.1 by axis.", "This Y has its usual valence at a charge of +1, so at −1 the last electrons may be trapped on the host's atoms beside it. Only the nearest neighbours are listed, so longer bonds may be left out. Where Y has a partly filled d shell, its levels are less sure, since r²SCAN misplaces such a shell. HSE06 often makes so wide a gap too narrow, by a few tenths of an eV or, in the widest, by over 2 eV, so levels may lie further from one edge or both than is given, and one just inside the true gap may be missed. The edges' error also passes into the formation energies of charged states, and of those with a shallow or localised carrier.", "The remaining notes are on the crystal's structure and ground state.", "The gap of a halide in r²SCAN is typically 25 to 35% too narrow, by our tests."], "caution": "The crystal's structure or ground state is in some doubt; see the notes after the results.", "structure": {"cell": {"a": 4.93, "b": 5.679, "c": 13.933}, "sites": [["Ba", "4a", 0.2243, 0.1561, 0.1586], ["Ga", "4a", 0.1802, 0.1428, 0.4152], ["F", "4a", 0.0158, 0.8619, 0.002], ["F", "4a", 0.0356, 0.8945, 0.4846], ["F", "4a", 0.1189, 0.648, 0.1701], ["F", "4a", 0.1612, 0.0731, 0.8295], ["F", "4a", 0.1905, 0.6018, 0.8447]], "relaxed_in": "r²SCAN", "starting_structure": "a measured one from the Crystallography Open Database"}, "values": {"host_band_gap_eV": 8.54, "stable_charges": [1, -1], "transition_levels": [{"charges": "+1/-1", "above_valence_band_eV": 6.96, "below_conduction_band_eV": 1.58}], "formation_energy_with_fermi_level_at_valence_band_top_eV": {"+1": -4.59, "0": 2.86, "-1": 9.33}, "formation_energy_with_fermi_level_in_mid_gap_eV": -0.32, "growth_for_these_energies": {"favours_the_defect": "most", "chemical_potentials_from_elements_at_0_K_eV": {"Y": -6.33, "Ba": -5.35}, "in_equilibrium_with": ["elemental Ga", "solid GaF₃ from the Materials Project", "solid YF₃ from the Materials Project"]}, "capture_of_a_carrier": {"charge_before": -1, "captures": "hole", "zero_phonon_line_eV": 6.47, "relaxation_energy_eV": 2.25, "mean_phonon_energy_meV": 40, "huang_rhys_factor": 56.5, "classical_barrier_to_nonradiative_capture_eV": 1.98, "emission_peak_if_radiative_eV": 4.22, "emission_width_at_300_K_eV": 0.88}}, "ground_state": {"method": "r²SCAN", "program": "our DFT code", "energy_above_hull_meV_per_atom": 0, "magnetic_order": "none"}, "notes_on_the_results": {"notes": ["Aligned by the mean electrostatic potential, HSE06's valence-band top lies 1.07 eV below r²SCAN's, and its conduction-band bottom 0.39 eV above r²SCAN's, whose gap is 7.08 eV with the supercell's settings. Unless it is said below, a deep level stays put while those edges move, so its depth changes by that edge's shift.", "The level (+1/−1) takes more than one electron at once (negative U), and there the charge 0 lies 0.49 eV higher.", "At a charge of +1, it has 9 F at 2.20 to 2.79 Å, where Ba had 12 F at 2.65 to 3.18 Å (of which 3 F are now 3.47 to 3.67 Å away), and lies 0.3 Å off the site, and one F atom has moved 0.8 Å towards the defect's site. At a charge of −1, it has 9 F at 2.04 to 2.71 Å, where Ba had 12 F at 2.65 to 3.18 Å (of which 3 F are now 3.73 to 3.85 Å away), and lies 0.5 Å off the site, and one F atom has moved 1.8 Å towards the defect's site.", "At a charge of −1 the defect can capture a hole from the valence-band top, which frees 6.47 eV. The atoms then move, by 5.8 amu^½ Å in mass-weighted distance, and give 2.25 eV to phonons, so the emission peaks at 4.22 eV. Of that relaxation, 0.49 eV is the correction for the cell's size, mostly for the ions' polarisation beyond it. The motion and its forces are only those within the cell. By the forces that set off that motion, the phonons' mean energy is 40 meV, and so the Huang–Rhys factor is 56. That makes the band 0.70 eV wide at half its height in the cold, and 0.88 eV at 300 K. The two states' parabolas cross 2.0 eV up, which is the classical barrier to capture without light. Any error in HSE06's gap passes into these energies. This capture is at the level (0/−1), 6.47 eV above the valence-band top and 2.07 eV below the conduction-band bottom. That isn't among the levels above, since the state at a charge of 0 misses being stable by 0.49 eV where it comes nearest. In that state, with one unpaired electron and 60% of the atoms' spin on one Ga, it has 9 F at 2.11 to 2.62 Å, where Ba had 12 F at 2.65 to 3.18 Å (of which 3 F are now 3.61 to 3.78 Å away), and lies 0.4 Å off the site, and one F atom has moved 1.4 Å towards the defect's site. Stiff modes rule the phonons' mean energy, so the Huang–Rhys factor is a lower bound. The hole is taken from its band's edge, though by this method it first traps itself in this crystal, by 1.90 eV, which would lower the zero-phonon line by as much. In our tests in GaN, this method's emission peaks were 0.15 to 0.9 eV too low.", "F₂ is taken as no richer than at 1000 K and 1 bar, and all else is at 0 K. With the Fermi level less than 4.59 eV above the valence-band top its energy is below zero, so it would form until it had pushed the Fermi level back.", "The remaining notes are on the crystal's structure and ground state.", "Learned potentials relaxed some other structures of this formula and put them higher, and DFT didn't calculate them, so one may still be lower."], "on_the_method": {"known_error": "Twenty donors' levels were 0.15 eV from measured ones on average, but the seven deeper than 0.1 eV were 0.4 off and the worst 1.4; formation energies were 0.5 eV off for Schottky and Frenkel pairs, nearly all in halides, and a like calculation of neutral oxygen vacancies was 0.8 eV off."}}, "run_times": {"this_property": ["Our DFT code, r²SCAN single point (28 atoms, 24 k-points): 24 s on 4 vCPUs (AMD EPYC).", "Our DFT code, HSE06 single point with band energies (28 atoms, 18 k-points, bands at 1 k-point): 2.1 min on 16 vCPUs (AMD EPYC).", "Our DFT code, r²SCAN single point with band energies (28 atoms, 64 k-points, bands at 4 k-points): 36 s on 4 vCPUs (AMD EPYC).", "Our DFT code, r²SCAN DFPT Γ-point phonons, permittivity and Born charges with their ground state (28 atoms, 24 k-points, further k-points of its own for the field's response): 1.9 min on 16 vCPUs (AMD EPYC).", "pydefect, finite-size charge corrections, 12 runs: 2 to 4 s each on 4 vCPUs, summing to 32 s.", "Its runs, timed or not, include those on the perfect crystal, and any on an element, but not those behind its hull of competing phases."]}}